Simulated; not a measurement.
{"formula": "Ti3Ge", "space_group": "Cmcm", "property": "orbital make-up of the electronic states", "method": {"name": "r²SCAN, with Löwdin's projections of the states", "program": "our DFT code", "known_error": "In our tests on 61 crystals, our DFT code and VASP agreed within 0.05 eV on a centre and 1 point on a share nine times in ten, but another choice of orbitals often changes a share by 10 to 60% of itself, and typically moves a centre by 0.1 eV, or by 0.3 for an early metal's d and 0.7 for a metal's p."}, "notes": ["Our DFT code projects the states on free atoms' orbitals, made orthogonal by Löwdin's method, and our own script averages over energy, so counts and shares are approximate.", "A shell's centre is the mean energy of the middle 80% of its filled states, over all its element's atoms, and its marks are the means around their 10% and 90% points. Its count includes its share of the bonds, so a formally empty shell has one too.", "Energies are from the Fermi level, and states are counted down to −17 eV. A shell may have gaps between its marks, so its centre is a mean and needn't be a level. Weight in a distant band can pull a mark far out, and the centre too.", "Densities of states are of both spins, and are converged to about 5%, except beside narrow peaks and in dips. Those at the Fermi level are averaged over about 0.1 eV, so beside a steep edge they take in its tail.", "The rest of the states lies in shells that aren't named, such as most elements' outer s, or in no orbital, as between the atoms. Most metals' empty p shells aren't projected on, so their neighbours' counts and shares take in part of that weight."], "caution": "The crystal's structure or ground state is in some doubt; see the notes after the results.", "structure": {"cell": {"a": 5.983, "b": 9.436, "c": 4.542}, "sites": [["Ti", "4c", 0, 0.1421, 0.25], ["Ti", "8g", 0.2318, 0.4035, 0.25], ["Ge", "4c", 0, 0.6683, 0.25]], "relaxed_in": "r²SCAN", "starting_structure": "a calculated one from the Open Quantum Materials Database"}, "values": {"filled_shells": {"Ti 3d": {"electrons_per_atom": 3.0, "centre_eV": -1.38, "lower_mark_eV": -3.7, "upper_mark_eV": -0.3}, "Ge 4s": {"electrons_per_atom": 1.4, "centre_eV": -9.35, "lower_mark_eV": -10.1, "upper_mark_eV": -7.0}, "Ge 4p": {"electrons_per_atom": 3.3, "centre_eV": -3.32, "lower_mark_eV": -4.9, "upper_mark_eV": -1.6}}, "states_at_the_fermi_level_per_eV_per_atom": 0.48, "mean_states_per_eV_per_atom_in_ranges_from_the_fermi_level": {"−1.5 to 0 eV": 1.02, "−0.3 to 0 eV": 0.71, "0 to 0.3 eV": 0.8, "0 to 1.5 eV": 0.94}, "shares_at_the_fermi_level_percent": {"Ti 3d": 90, "Ge 4p": 4, "the rest": 6}, "states_at_the_fermi_level_per_eV_per_atom_of_its_element": {"Ti 3d": 0.57, "Ge 4s": 0.004, "Ge 4p": 0.072}}, "ground_state": {"method": "r²SCAN", "program": "our DFT code", "energy_above_hull_meV_per_atom": 47, "magnetic_order": "antiferromagnetic", "kind_of_order_is_decided_in_this_method": false}, "notes_on_the_results": {"notes": ["Within 1.5 eV of the Fermi level the density of states, per eV and atom and averaged over about 0.1 eV, is highest (1.57) at −0.70 eV. It stays above half of that from −1.13 to −0.18 eV. Within 1.5 eV of the Fermi level it is lowest (0.41) at the lower end of that range.", "The remaining notes are on the crystal's structure and ground state.", "The crystal's relaxation began in space group P6_3/mmc with 8 atoms in the primitive cell, and didn't keep that symmetry.", "Another structure of this formula, one built by analogy in space group P4_2/n, lies 41 meV per atom below the crystal.", "Another structure of this formula, one from the Materials Project in space group I-4, lies 31 meV per atom below the crystal.", "The magnetic order is undecided, since the lowest states are too close to rank with confidence. DFT often gives a metal weak moments that the real one lacks, so this one's may not be real."]}, "run_times": {"this_property": ["Our DFT code, r²SCAN single point with density of states (16 atoms, 192 k-points, 1,155-point k-mesh for the density of states, spin-polarised): 1.9 min on 16 vCPUs (AMD EPYC)."]}}